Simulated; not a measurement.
{"formula": "ScTi2SnN", "space_group": "P4/mmm", "property": "magnetic ground state among collinear orders", "method": {"name": "r²SCAN", "program": "dft", "known_error": "On metals with no moment on V to Ni or in an f shell in our tests, it told rightly whether a magnet has a net moment or is an antiferromagnet in 4 of 7, gave moments to 7 of 18 that have no magnetic order, and made weak magnets' moments several times too large. Its competing phases and elements may have used any of our builds. Put on one zero, their energies agreed within 0.13 meV per atom in nine of ten, but about one magnetic run in fifty ended in another state."}, "notes": ["The moments are spins alone, and a site's is that within a sphere whose radius is about 0.4 of its atom's shortest bond.", "The values with spin–orbit coupling rest on a further run, with no atom moved and the spins started along c. All the others leave it out.", "r²SCAN can give a metal moments that are too large, or that the real one lacks, and can choose the wrong order."], "caution": "Some of these results are doubtful; see the notes after them.", "structure": {"cell": {"a": 4.171, "c": 4.521}, "sites": [["Sc", "1a", 0, 0, 0], ["Ti", "2e", 0, 0.5, 0.5], ["Sn", "1c", 0.5, 0.5, 0], ["N", "1b", 0, 0, 0.5]], "relaxed_in": "r²SCAN", "starting_structure": "a calculated one from the Alexandria database"}, "values": {"magnetic_order": "antiferromagnetic", "kind_of_order_is_decided_in_this_method": true, "net_moment_μB_per_formula_unit": 0.0, "site_moments_μB": {"Ti": [0.41, -0.41]}, "with_spin_orbit": {"sizes_of_spin_moments_μB": {"Ti": 0.42}}, "without_it_on_the_same_k_points": {"sizes_of_spin_moments_μB": {"Ti": 0.41}}, "list_of_orders": [{"order": "the ground state's order (spins opposed in half of the Ti–Ti pairs at 2.95 Å, all of the other Ti–Ti pairs at 4.18 Å, all of the bridged Ti–Ti pairs at 4.18 Å and none of the Ti–Ti pairs at 4.51 Å)", "energy_meV_per_magnetic_atom": -9.5}, {"order": "spins opposed in half of the Ti–Ti pairs at 2.95 Å, all of the other Ti–Ti pairs at 4.18 Å, none of the bridged Ti–Ti pairs at 4.18 Å and none of the Ti–Ti pairs at 4.51 Å", "energy_meV_per_magnetic_atom": -7.8}, {"order": "parallel spins", "energy_meV_per_magnetic_atom": 0}]}, "ground_state": {"method": "r²SCAN", "program": "dft", "energy_above_hull_meV_per_atom": 103}, "notes_on_the_results": {"notes": ["By their coarse meshes of k-points, the list's energies can be several meV off.", "Spins are opposed in half of the Ti–Ti pairs at 2.95 Å and in all at 4.17 Å. The spins form alternating (110) layers, 2.9 Å apart. The pairs that N bridges at over 140° are Ti–N–Ti at 4.17 Å (180°), all opposed.", "This is the lowest state found from nine collinear starts. The list's distances and energies, per Ti, are from rougher runs with fewer k-points, on the structure relaxed from parallel spins. With the two compared states relaxed and with the full k-points, this state lies 10.7 meV per Ti below parallel spins. The list leaves out further states, from +11.2 up."]}}